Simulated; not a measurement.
{"property": "capture of carriers at a defect's level", "host": "4H-SiC", "formula": "SiC", "space_group": "P6_3mc", "defect": "Mg on a site of Si next to an interstitial O", "symbol": "Mg_Si–O_i", "level": "(-1/-2)", "lies_on": "the quasi-cubic site of Si", "method": "Every value is calculated by DFT, and not measured, in our plane-wave PAW DFT code. Each is under its method's name: the screened hybrid HSE06; DD-r²SCAN, which is r²SCAN with a share of 1/ε∞ = 0.151 of unscreened exact exchange; the middle-range hybrid HISS; or plain r²SCAN, whose gap is too narrow. The cell has 160 sites, on r²SCAN's lattice, with a shifted 2×2×2 k-mesh and smooth cutoffs centred on 510 eV (HSE06 and HISS) and 540 eV (DD-r²SCAN and r²SCAN). Each charge's start came from a search of many sites, shapes and spins in r²SCAN and HSE06, on an earlier build, or from further HSE06 relaxations that bettered it. HSE06 relaxed those starts. To find two states that a downhill path joins, one charge's structure is then given the other charge and relaxed. Each method relaxed both states at those spins, and followed each along the line through the minima, with closed shells kept unpolarised. Lower electronic states were searched for at both minima's structures, and not at the other points. The points take a looser SCF tolerance than the default, which moved a test's energy by under 0.2 meV. Where the carrier leaves its orbital on the defect, the difference of the two curves is extended as a straight line. Levels have Kumagai and Oba's correction (Phys. Rev. B 89, 195205), and count from that method's own band edges. The ions beyond the cell are added, as a second vibration that a point charge displaces, to the relaxation energies, Huang–Rhys factors, light, barriers and cross-sections. Cross-sections follow Alkauskas, Yan and Van de Walle (Phys. Rev. B 90, 075202), on each method's anharmonic curves. All take HSE06's electron–phonon coupling with the bands within 26 meV of the edge, uncorrected for the cell's charge, and a point charge's Sommerfeld factor at HSE06's harmonic mean mass. That analysis is by our own code. There is no spin–orbit coupling, dispersion term, vibrational entropy or narrowing of the gap by vibrations.", "lab_check": {"result": "This kind missed most of the marks that were set before it was compared with measurements. Only its levels passed. The figures are HSE06's, mostly for Si, Ge and GaN, and no gate oxide or silicon nitride was checked.", "levels": "Passed in HSE06 and DD-r²SCAN, and missed in the other two. 55 of 57 were found, and missed by 0.13 eV on average (10% of the gap), and by up to 0.67. DD-r²SCAN's missed by 0.13, HISS's by 0.18 and r²SCAN's by 0.28. Differences within a host missed by 0.14 eV, which is 90% of their mean size, though those over 0.2 eV had the right sign in 93% of pairs. The only three in oxides (Ga₂O₃ and ZnO) were all about 0.4 eV too shallow (34 to 71% of their depth). HSE06's gaps of GaN and AlN are 8% too narrow, and the other hybrids' 5 to 16% too wide. Oxides' gaps may be further off.", "relaxation_energies": "Missed. 20 were too large by 0.17 eV on average (53% of the measured mean), as an offset and not a factor, and the other hybrids' were larger still. In GaN about 0.07 eV of that comes from how the measured ones are defined. Changes within a host were good to 28%, and those over 0.1 eV had the right sign in 96% of pairs. Ten phonon energies were 37% too low, largely as they leave out the ions beyond the cell.", "light": "Missed. All 16 energies were too low, by 0.45 eV on average (17%; DD-r²SCAN's missed by 12% and HISS's by 11%) and by up to 1.3 in ZnO, though changes over 0.2 eV within a host all had the right sign. Ten widths in GaN were within 11% on average, but their order was unreliable.", "cross_sections": "Missed badly. 30 of 44 got a value. The 16 that release under three times their relaxation energy were off by a median factor of 10, and by up to 10⁵. The other 14 were off by a median factor of about 6,000, and by up to 10¹⁰ or more, nearly all too low, as were all 7 at attractive centres.", "barriers": "Missed. The cross-sections' own had a value for only 11, which missed by 0.02 eV on average, or as much as their size. Of the 16 classical barriers on the curves, 8 were under 0.1 eV, and the rest were 0.12 to 2.3 eV. So a high barrier or a small cross-section here doesn't show that the real capture is slow."}, "known_error": "A random sample, of 69 levels of 25 defects, was repeated in HSE06 in a cell about twice as large, at one k-point. In gaps over 2 eV the levels moved by 0.3% of the gap on average, the relaxation energies by 1.5% of their mean and the barriers by 5% of theirs. In narrower gaps those were 1.3%, 7% and 27%, the last mostly in a few cases. Cross-sections typically moved under twofold, but at worst by over 10⁵ (in Ge). By the later, fuller set of those repeats, about one in nine distances between the minima, and one in seven Huang–Rhys factors, moved by 10% or more. Searching 26 crossings in all coordinates changed their barriers by about 20% of their mean, and lowered 5 by over 0.1 eV. In a small cell, VASP's HSE06 repeated 172 sums of the two relaxation energies to 0.3% of their mean in the wider gaps, and to 0.5% in the narrower. In one more it ended in another electronic state, and was 55% higher. A barrier that rests on an extended curve is rough. Searching 61 defects again, with three times the random moves, found a lower state at 7 of their 183 stable charges (4%).", "definitions": "Q is the mass-weighted distance along the straight line from the higher charge's minimum (x = 0) to the lower's (x = 1). A charge's relaxation energy is its energy at the other's structure above its own minimum. Its phonon energy is from the cell's curvature along Q about that minimum, and its Huang–Rhys factor counts the phonons in its relaxation. A barrier on the curves is the least classical energy at which the two states meet, with the carrier at its band's edge. Tunnelling or a crossing off the line can make a real activation energy far lower, and a repulsive centre's field adds to it. Marcus's is (released − λ)²/4λ, for the mean relaxation energy λ, where the two are within twofold. A capture is inverted if it releases more than the final charge's relaxation energy. Light's energies are vertical ones, between the level and that band's edge. They're given where they lie in the gap and both charges keep the carrier on the defect, and don't show that it glows. A width is at half height, for a Gaussian. It takes one vibration along the line for all those in the cell, and so is narrower than they would give wherever soft and stiff ones both take part. A cross-section is for direct capture by many phonons alone, into one final structure, and is the coefficient over √(3kT/m), with the density-of-states mass. It leaves out capture through excited or hydrogen-like states, other vibrations, Auger capture and light, so a real one can be far larger. The carrier is taken to be in its band, though many oxides trap holes by themselves. A host's atom between the sites, with an empty site beside it, has sometimes just swung aside by about 1 Å, with its bonds whole. A small v is a vacancy.", "notes_with_values_in_HSE06_unless_they_name_another_method": ["Some of these results are doubtful; see the notes after them."], "band_gap_eV": {"HSE06": 3.14, "DD-r²SCAN": 3.5, "HISS": 3.68, "r²SCAN": 2.61}, "level_above_valence_band_eV": {"HSE06": 2.43, "DD-r²SCAN": 2.62, "HISS": 2.81, "r²SCAN": 2.07}, "distance_between_the_minima_u½Å": {"HSE06": 1.18, "DD-r²SCAN": 1.19, "HISS": 1.23, "r²SCAN": 1.14}, "longest_move_of_an_atom_Å": {"HSE06": 0.13, "DD-r²SCAN": 0.13, "HISS": 0.14, "r²SCAN": 0.13}, "part_of_each_relaxation_energy_from_ions_beyond_the_cell_eV": 0.09, "states": [{"charge": -1, "net_spin_μB": 1, "structure_in_HSE06": "One O lies 0.85 Å from a 4-fold site of C, with 1 C at 1.35 Å, 1 Si at 1.63 Å and 1 Mg at 1.95 Å. One Mg lies on a 4-fold site of Si, with 1 O at 1.95 Å and 4 C at 2.05 to 2.33 Å. Those two atoms are 1.95 Å apart. Of the host's other atoms, these have drawn apart: Si–C from 1.90 to 2.63 Å.", "relaxation_energy_eV": {"HSE06": 0.59, "DD-r²SCAN": 0.62, "HISS": 0.69, "r²SCAN": 0.54}, "phonon_energy_meV": {"HSE06": 53, "DD-r²SCAN": 54, "HISS": 56, "r²SCAN": 53}, "Huang_Rhys_factor": {"HSE06": 10.0, "DD-r²SCAN": 10.0, "HISS": 11.0, "r²SCAN": 9.2}}, {"charge": -2, "net_spin_μB": 0, "structure_in_HSE06": "One O lies 0.93 Å from a 4-fold site of C, with 1 C at 1.40 Å, 1 Si at 1.59 Å and 1 Mg at 1.93 Å. One Mg lies on a 4-fold site of Si, with 1 O at 1.93 Å and 4 C at 2.07 to 2.10 Å. Those two atoms are 1.93 Å apart. Of the host's other atoms, these have drawn apart: Si–C from 1.90 to 2.68 Å.", "relaxation_energy_eV": {"HSE06": 0.63, "DD-r²SCAN": 0.65, "HISS": 0.71, "r²SCAN": 0.58}, "phonon_energy_meV": {"HSE06": 61, "DD-r²SCAN": 62, "HISS": 63, "r²SCAN": 60}, "Huang_Rhys_factor": {"HSE06": 9.5, "DD-r²SCAN": 9.8, "HISS": 11.0, "r²SCAN": 8.9}}], "electron_capture": {"reaction": "Mg_Si–O_i(-1) + e⁻ → Mg_Si–O_i(-2)", "centre": "repulsive", "energy_released_eV": {"HSE06": 0.71, "DD-r²SCAN": 0.88, "HISS": 0.87, "r²SCAN": 0.54}, "barrier_on_the_curves_eV": {"HSE06": 0.0, "DD-r²SCAN": 0.02, "HISS": 0.01, "r²SCAN": 0.0}, "Marcus's_barrier_eV": {"HSE06": 0.0, "DD-r²SCAN": 0.02, "HISS": 0.01, "r²SCAN": 0.0}, "emitted_light_eV": {"HSE06": 0.08, "DD-r²SCAN": 0.23, "HISS": 0.16}, "absorbed_light_that_frees_the_carrier_eV": {"HSE06": 1.3, "DD-r²SCAN": 1.5, "HISS": 1.56, "r²SCAN": 1.08}, "direct_multiphonon_cross_section_at_300_K_cm²": {"HSE06": 1.7e-17, "DD-r²SCAN": 1.2e-17, "HISS": 1.6e-17, "r²SCAN": 1.6e-17}, "its_range_among_the_hybrids_in_decades": 0.2, "in_HSE06": {"coupling_eV_per_u½Å": 0.024, "coupling_taken_at": "Mg_Si–O_i(-2)", "Sommerfeld_factor_at_300_K": 0.014, "coefficient_at_300_K_cm³_per_s": 3.4e-10, "cross_section_cm²": {"150 K": 5.2e-18, "450 K": 2.7e-17}, "its_activation_energy_near_300_K_eV": 0.04}}, "hole_capture": {"reaction": "Mg_Si–O_i(-2) + h⁺ → Mg_Si–O_i(-1)", "centre": "attractive", "energy_released_eV": {"HSE06": 2.43, "DD-r²SCAN": 2.62, "HISS": 2.81, "r²SCAN": 2.07}, "barrier_rests_on_an_extended_curve_in": "r²SCAN", "barrier_on_the_curves_eV": {"HSE06": "not found, as too few points count", "DD-r²SCAN": "not found, as too few points count", "HISS": "not found, as too few points count"}, "Marcus's_barrier_eV": {"HSE06": 1.37, "DD-r²SCAN": 1.56, "HISS": 1.6, "r²SCAN": 1.02}, "emitted_light_eV": {"HSE06": 1.84, "DD-r²SCAN": 2.0, "HISS": 2.12, "r²SCAN": 1.53}, "its_width_at_0_K_eV": {"HSE06": 0.45, "DD-r²SCAN": 0.46, "HISS": 0.49, "r²SCAN": 0.42}, "absorbed_light_that_frees_the_carrier_eV": {"HSE06": 3.06, "DD-r²SCAN": 3.27, "HISS": 3.52}, "doubts_on_the_cross_section": "An attractive centre often captures much faster through its hydrogen-like states.", "direct_multiphonon_cross_section_at_300_K_cm²": {"r²SCAN": 1.7e-21}, "in_HSE06": {"coupling_eV_per_u½Å": 0.043, "coupling_taken_at": "Mg_Si–O_i(-1)", "Sommerfeld_factor_at_300_K": 27.0}}, "agreement_between_methods": {"the_level_lies": {"in the gap's upper half": "HSE06, DD-r²SCAN, HISS and r²SCAN"}, "the_electron's_capture_is": {"inverted": "HSE06, DD-r²SCAN and HISS", "not inverted": "r²SCAN"}, "the_hole's_capture_is": {"inverted": "HSE06, DD-r²SCAN, HISS and r²SCAN"}, "range_of_λ_among_the_hybrids_as_percent_of_its_mean": 14}, "atoms_in_HSE06": {"orbital_that_takes_the_carrier": "By Löwdin's projections at x = 0.5 and one k-point, which can make like atoms differ, it has 59% on C1 (mostly p), 8% on O1 (mostly p) and 7% on C4 (mostly p), and 3% on the half of the atoms that is furthest from the defect.", "bonds_and_near_distances_that_change_most_Å_from_-1_to_-2": ["C1–Mg1 2.331 → 2.104", "C1–O1 1.346 → 1.399", "Si3–C1 1.813 → 1.768", "C1–Si2 1.814 → 1.770", "C3–Mg1 2.051 → 2.093", "Si1–O1 1.630 → 1.589"], "columns": "atom | place at x = 0, in Å from the defect's middle | move to x = 1, in Å | moments at x = 0 and 1, in μB | Bader charges likewise", "nearest_atoms": ["O1 | 0.00 -0.71 -0.66 | 0.01 0.04 -0.07 | 0.12 0.00 | -1.52 -1.52", "Mg1 | 0.00 0.71 0.66 | 0.00 -0.11 0.05 | 0.03 0.00 | 1.65 1.65", "C1 | -0.01 -1.60 0.36 | 0.00 0.12 0.05 | 0.49 0.00 | -0.97 -1.55", "Si1 | -0.01 -1.14 -2.23 | 0.00 -0.01 -0.02 | 0.02 0.00 | 2.97 2.98", "C2 | -1.72 1.54 -0.09 | 0.02 -0.01 0.01 | 0.00 0.00 | -2.88 -2.88", "C3 | 1.72 1.55 -0.09 | -0.02 -0.01 0.01 | 0.00 0.00 | -2.88 -2.88", "C4 | 0.00 0.51 2.72 | 0.00 0.04 0.07 | 0.05 0.00 | -2.86 -2.90", "C5 | 0.00 0.65 -2.67 | 0.00 0.00 -0.03 | 0.00 0.00 | -2.86 -2.85", "Si2 | 1.65 -2.22 0.77 | -0.07 0.03 -0.02 | 0.05 0.00 | 2.89 2.89", "Si3 | -1.66 -2.23 0.76 | 0.07 0.04 -0.02 | 0.05 0.00 | 2.88 2.88"]}, "curves_in_HSE06": {"columns": "x | Q in u½Å | the cell's energy in eV above its own minimum, of Mg_Si–O_i(-1) | of Mg_Si–O_i(-2). Brackets mark a point that the curve leaves out, as one charge's electrons are changing their state there or before it, and a dash one that wasn't obtained.", "points": ["-2.53 | -2.99 | 2.586 | (4.331)", "-1.81 | -2.14 | 1.381 | 3.076", "-1.15 | -1.36 | 0.583 | 2.038", "-0.53 | -0.63 | 0.132 | 1.160", "0.00 | 0.00 | 0.000 | 0.536", "0.25 | 0.30 | 0.030 | 0.313", "0.50 | 0.59 | 0.123 | 0.144", "0.75 | 0.89 | 0.280 | 0.037", "1.00 | 1.18 | 0.502 | 0.000", "1.49 | 1.76 | 1.115 | 0.158", "1.94 | 2.29 | (1.869) | 0.625", "2.37 | 2.80 | (2.812) | 1.429", "2.79 | 3.30 | – | 2.636"]}, "repeats": {"HSE06_in_96_sites_at_one_k_point": {"level_above_valence_band_eV": 2.45, "distance_u½Å": 1.15, "relaxation_energies_eV": [0.58, 0.61], "barriers_eV": {"electron": 0.0, "hole": "not found, as too few points count"}, "sum_of_that_cell's_own_two_relaxation_energies_at_those_structures_eV": {"HSE06 in our DFT code": 0.976, "HSE06 in VASP 6.6.1, at 600 eV": 0.971}}}, "host_crystal": {"primitive_cell_Å": ["3.0779 0.0000 0.0000", "-1.5390 2.6655 0.0000", "0.0000 0.0000 10.0772"], "supercell_matrix": [[0, 4, 0], [2, -1, -1], [-5, -2, 0]], "nearest_image_Å": 12.3, "means_over_directions_in_r²SCAN": {"optical_permittivity": 6.64, "static_permittivity": 10.0, "mean_longitudinal_optical_phonon_meV": 121}, "masses_of_one_band_and_valley_in_HSE06": {"electron": {"density_of_states": 0.35, "harmonic_mean": 0.34}, "hole": {"density_of_states": 1.6, "harmonic_mean": 0.68}}}, "notes_on_the_results": {"notes_with_values_in_HSE06_unless_they_name_another_method": ["This Mg_Si–O_i(-2) lies 0.33 eV above the lowest that was found at that charge, and so is metastable. The level between the two charges' lowest states is at 2.11 eV from the valence band's edge."]}, "run_times": ["HSE06 relaxation and search for lower electronic states in our DFT code, 4 runs (161 atoms): 28 to 33 s each on one H100.", "HSE06 in our DFT code: both charges' relaxations, the points of both curves, and the searches for lower electronic states, 2 runs (97 to 161 atoms): 120 to 228 s each on one H100.", "HSE06 relaxation of the perfect supercell, and band edges in the primitive cell, in our DFT code (160 atoms): 17 s on one H200.", "HSE06 electron–phonon couplings with the band edges in our DFT code (161 atoms): 141 s on one H100.", "DD-r²SCAN in our DFT code: both charges' relaxations, the points of both curves, and the searches for lower electronic states (161 atoms): 264 s on one H100.", "DD-r²SCAN relaxation of the perfect supercell, and band edges in the primitive cell, in our DFT code (160 atoms): 22 s on one H200.", "HISS in our DFT code: both charges' relaxations, the points of both curves, and the searches for lower electronic states (161 atoms): 340 s on one H100.", "HISS relaxation of the perfect supercell, and band edges in the primitive cell, in our DFT code (160 atoms): 24 s on one H200.", "r²SCAN in our DFT code: both charges' relaxations, the points of both curves, and the searches for lower electronic states (161 atoms): 1,331 s on 32 vCPUs (Intel Xeon 6975P-C).", "r²SCAN relaxation of the perfect supercell, and band edges in the primitive cell, in our DFT code (160 atoms): 27 s on 32 vCPUs (AMD EPYC).", "HSE06 relaxation of the perfect supercell, and band edges in the primitive cell, in our DFT code (96 atoms): 26 s on one H100."]}